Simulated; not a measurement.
{"formula": "Ca2RuAl3", "space_group": "R-3m", "property": "Mössbauer parameters", "of": {"nucleus": "99Ru"}, "method": {"name": "r²SCAN", "program": "dft", "known_error": "In our tests its isomer shifts missed 11 measured ones by 0.06 mm/s on average, of a range of 1.9."}, "notes": ["The parameters are for atoms at rest. Velocities are for the γ ray of 89.4 keV. The coupling is eQVzz, for the excited level's tabulated quadrupole moment Q of +231 mb (Stone, IAEA, INDC(NDS)-0833, 2021).", "The hyperfine field rests on the calculated magnetic order, leaves out its orbital and dipolar parts, which can be as large, and isn't given as a value. In our tests on two oxides, with parallel spins, it was 0.9 and 2.9 times the measured one.", "The isomer shift is against Ru metal, from the density at the nucleus by a straight line that is fitted to the measured shifts of 11 sites. Four of those are complex ions, which we calculated in salts of our own choice. We haven't compared this nucleus's calculated couplings with measured ones.", "The gradients are those of the magnetic state, whose order, uneven filling of the orbitals or slight distortion can give a site a gradient or an asymmetry that the structure's symmetry forbids."], "caution": "The crystal's structure or ground state is in some doubt; see the notes after the results.", "values": {"sites": {"Ru": {"isomer_shift_mm_per_s": -0.37, "quadrupole_coupling_mm_per_s": 0.04, "Vzz_1e21_V_per_m2": 0.47, "asymmetry": 0, "Vzz_axis": "along c", "contact_hyperfine_field_T": null}}}, "structure": {"cell": {"a": 5.559, "c": 13.191}, "sites": [["Ca", "6c", 0, 0, 0.3723], ["Ru", "3a", 0, 0, 0], ["Al", "9d", 0.5, 0, 0.5]], "relaxed_in": "r²SCAN", "starting_structure": "a calculated one from the Alexandria database"}, "ground_state": {"method": "r²SCAN", "program": "dft", "energy_above_hull_meV_per_atom": 107, "magnetic_order": "ferromagnetic"}, "notes_on_the_results": {"notes": ["At Ru the calculation gives a contact hyperfine field of +1.1 T, counted as positive along the crystal's net spin moment.", "By Löwdin's projections, Ru's d orbitals hold 7.55 electrons, and dxy + dx²−y² − (dxz + dyz)/2 − dz² is +0.13, with z along the axis of Vzz. These counts move charge from anions to cations, so they compare only between sites with like neighbours, and to about 0.03 electron. A positive imbalance makes Vzz more positive, but uneven p orbitals, which aren't counted, often outweigh it.", "The remaining notes are on the crystal's structure and ground state.", "DFT often gives a metal weak moments that the real one lacks, so this one's may not be real.", "The ground state leaves out spin–orbit coupling, which is strong on Ru, and can change or remove the moments, and with them the order and any gap."]}, "run_times": {"this_property": ["r²SCAN single point with electric field gradients, 2 runs (6 atoms, spin-polarised): 24 s (12×12×12 k-mesh) and 47 s (15×15×15 k-mesh) on 16 vCPUs (Intel Xeon).", "r²SCAN single point (6 atoms, 9×9×9 k-mesh, spin-polarised): 57 s on 4 vCPUs (Intel Xeon).", "Together these used 23 vCPU-minutes."]}}